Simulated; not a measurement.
{"formula": "Rb4PbBr6", "space_group": "R-3c", "property": "band gap under pressure", "method": {"name": "r²SCAN+rVV10, from cells of slightly less and more volume with the shape and atoms relaxed, at 0 K", "program": "dft", "known_error": "In our tests of r²SCAN on nine mostly stiff crystals without moments, the gap's dE/d ln V was on average 1.0 eV from the measured one and its dE/dP 7 meV per GPa, though a soft crystal's error per GPa can be many times that."}, "notes": ["The slopes leave out spin–orbit coupling, which can change them.", "The remaining notes are on the crystal's structure and ground state.", "Without spin–orbit coupling, the gap in r²SCAN+rVV10 of a halide of Tl or Pb is typically about 10% too narrow.", "With spin–orbit coupling a gap in r²SCAN+rVV10 is usually too narrow, so it needn't be nearer the real one than the gap without."], "caution": "Some of these results are doubtful; see the notes after them.", "structure": {"cell": {"a": 13.19, "c": 16.374}, "sites": [["Rb", "6a", 0, 0, 0.25], ["Rb", "18e", 0.3823, 0, 0.25], ["Pb", "6b", 0, 0, 0], ["Br", "36f", 0.0338, 0.2004, 0.3931]], "relaxed_in": "r²SCAN+rVV10", "starting_structure": "a measured one from the Crystallography Open Database"}, "values": {"gap_slope_with_pressure_meV_per_GPa": -66.9, "gap_slope_with_log_volume_eV": 1.03, "least_direct_gap_slope_with_log_volume_eV": 0.68, "hydrostatic_bulk_modulus_GPa": 15.4}, "ground_state": {"method": "r²SCAN+rVV10", "program": "dft", "energy_above_hull_meV_per_atom": 0, "band_gap_eV": 4.27, "band_gap_with_spin_orbit_eV": 3.42, "magnetic_order": "none"}, "notes_on_the_results": {"notes": ["With 2% less and more volume (steps of 0.02 in ln V), and the shape and atoms relaxed, the pressure changes by +0.32 and −0.29 GPa, which is a bulk modulus of 15.4 GPa. Each 1% of volume changes a by 0.36% and c by 0.28%.", "The r²SCAN+rVV10 gap changes by −22 meV when squeezed and by +20 meV when stretched, so dE/d ln V is 1.03 eV and dE/dP is −66.9 meV per GPa.", "The least direct gap changes by −14 meV when squeezed and by +13 meV when stretched, so its dE/d ln V is 0.68 eV and its dE/dP is −44.2 meV per GPa.", "A slope of under 1 eV in the volume is within the method's error, so even its sign is unsure."]}, "run_times": {"this_property": ["r²SCAN+rVV10 relaxation in a fixed cell, 5 runs (22 atoms, 54 k-points): from 8 s (1 step) to 33 s (3 steps) on 16 vCPUs (Intel Xeon), summing to 88 s.", "r²SCAN+rVV10 single point with band energies, 3 runs (22 atoms, 3×3×3 k-mesh): from 12 s (bands at 8 k-points) to 18 s (bands at 22 k-points) on 16 vCPUs (Intel Xeon), summing to 42 s.", "Together these used 35 vCPU-minutes."]}}